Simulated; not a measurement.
{"formula": "Ta2.25Mo0.75B2", "space_group": "P4/mbm", "property": "random alloy", "of": {"alloy": "(Ta1-xMox)3B2", "x": 0.25}, "method": {"name": "r²SCAN on a special quasirandom cell of 60 atoms, at 0 K and without the entropy of mixing", "program": "The DFT code, and icet 4.0 for the arrangement", "known_error": "We have no test on such alloys, and in our tests on eight alloys of two metals, the mixing energy missed the measured or fitted one by 17 meV per atom on average, and by 48 in Cu–Au."}, "notes": ["Neither end member was found to have moments, and the cell was calculated without spin.", "Mo is spread evenly over 2 kinds of site, though real atoms may prefer one.", "The formation energy is relative to bcc Ta, bcc Mo and α-rhombohedral B."], "structure": {"cell": {"a": 6.133, "c": 3.257}, "sites": [[{"Ta": 0.75, "Mo": 0.25}, "2a", 0, 0, 0], [{"Ta": 0.75, "Mo": 0.25}, "4h", 0.1762, 0.6762, 0.5], ["B", "4g", 0.3907, 0.8907, 0]], "relaxed_in": "r²SCAN", "starting_structure": "one between the relaxed Ta3B2 and Mo3B2, both begun in the structure of Ta3B2, which is a calculated one from the Materials Project"}, "values": {"mixing_energy_meV_per_atom": -29.2, "interaction_parameter_eV_per_shared_site": -0.26, "formation_energy_eV_per_atom": -0.685, "density_g_per_cm3": 13.57, "volume_Å3_per_atom": 12.25, "volume_above_vegards_law_percent": 0.0}, "ground_state": {"method": "r²SCAN", "program": "dft", "energy_above_hull_meV_per_atom": 77}, "notes_on_the_results": {"notes": ["Among measured and predicted phases the hull is of Ta5MoB4 (P4/m) and Ta2MoB2 (P4/mbm), and lies 106 meV per atom below the end members in this structure, from which the mixing energy is taken.", "The mixing energy takes the end members on the cell's own k-points, and would be −29.1 meV per atom with them on their usual meshes. In our tests on small cells of metals, the k-points left errors of up to 4 meV per atom in the mixing energy.", "The structure is the supercell's average, in Ta3B2's symmetry, and the atoms lie up to 0.04 Å from its sites. A learned potential took the relaxation's first steps, and DFT finished it."]}, "run_times": {"this_property": ["r²SCAN single point, 10 runs (10 atoms): from 6 s (72 k-points, spin-polarised) to 15 s (704 k-points) on 4 vCPUs (AMD EPYC), summing to 1.7 min.", "r²SCAN single point, 3 runs: from 21 s (10 atoms, 840 k-points) to 3.5 min (60 atoms, 140 k-points) on 16 vCPUs (AMD EPYC), summing to 4.2 min.", "r²SCAN relaxation, 2 runs (10 atoms, 5 steps): 9 s (300 k-points) and 14 s (350 k-points) on 4 vCPUs (AMD EPYC).", "r²SCAN relaxation, 2 runs: 8 s (10 atoms, 640 k-points, 6 steps) and 3.1 min (60 atoms, 60 k-points, 4 steps) on 16 vCPUs (AMD EPYC).", "r²SCAN single point with band energies, 2 runs (10 atoms): 6 s (350 k-points, bands at 183 k-points) and 6 s (400 k-points, bands at 198 k-points) on 16 vCPUs (AMD EPYC).", "r²SCAN single point with density of states (10 atoms, 225 k-points, 1,800-point k-mesh for the density of states): 8 s on 4 vCPUs (AMD EPYC).", "r²SCAN+SOC single point with density of states (10 atoms, 225 k-points, 1,800-point k-mesh for the density of states): 15 s on 16 vCPUs (AMD EPYC).", "The learned potential PET-MAD, first guess at the structure, which DFT may not use (10 atoms): 9 s on 4 vCPUs (AMD EPYC).", "The learned potential PET-MAD, relaxations of the shaken end members, with the choice of their supercell (60 atoms): 36 s on 4 vCPUs (AMD EPYC).", "icet and the learned potential PET-MAD, search for a special quasirandom structure, and its relaxation to start DFT from (60 atoms): 34 s on 4 vCPUs (AMD EPYC).", "Together these used 2.4 vCPU-hours.", "Of these, the runs added for a random alloy's supercell (methods run: r²SCAN, a learned potential) used 2.3 vCPU-hours.", "A calculation may also rest on runs that weren't added for it.", "Its runs, timed or not, include those on its pure end members."]}}